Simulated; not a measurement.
{"formula": "LaCoNi", "space_group": "P-6m2", "property": "relaxed structure and formation energy", "method": {"name": "r²SCAN", "program": "dft", "known_error": "On magnetic metals in our tests, it missed measured formation enthalpies by 0.08 eV per atom and volumes by 2% on average. Its competing phases and elements may have used any of our builds. Put on one zero, their energies agreed within 0.13 meV per atom in nine of ten, but about one magnetic run in fifty ended in another state."}, "notes": ["A learned potential took the relaxation's first steps, and DFT finished it. No distortion of lower symmetry was looked for, except any that an order of spins or orbitals brings, so the crystal may be unstable against one.", "The hull is built from a list of measured and predicted phases of these elements, in the same method. Most of those were relaxed by a learned potential and then loosely by DFT, which in a few left the potential's cell as it was.", "In our tests the cohesive energies of 22 transition metals missed by 0.4 eV per atom on average, and a compound carries its elements' errors in proportion.", "The states at the Fermi level are averaged over about 0.1 eV.", "The formation energy is relative to double hcp La, ferromagnetic fcc Co (lower in r²SCAN than its usual form) and ferromagnetic fcc Ni.", "r²SCAN puts the magnetic metals Cr, Fe and Co too low in energy beside many of their compounds, so one that has been made can seem unstable, most of all where that element is among its competing phases. In our tests, the formation energies of CoSb, Co₂P, Zr₂Co, HfCo₂, FeGe, FeSi and Cr₃Si lay about 0.1 to 0.2 eV per atom above measured ones, but those of Pt's alloys with Cr or Fe (CrPt₃, FePt, FePt₃ and Fe₃Pt) lay about as far below.", "r²SCAN can give a metal moments that are too large, or that the real one lacks, and can choose the wrong order."], "caution": "Some of these results are doubtful; see the notes after them.", "values": {"formation_energy_eV_per_atom": -0.048, "energy_above_hull_meV_per_atom": 128, "cohesive_energy_eV_per_atom": 4.49, "band_gap_eV": 0.0, "states_at_fermi_level_per_eV_per_atom": 0.15, "unenhanced_sommerfeld_coefficient_mJ_per_K2_per_mol_of_atoms": 0.35, "density_g_per_cm3": 7.32, "volume_Å3_per_atom": 19.4, "magnetic_order": "antiferromagnetic", "kind_of_order_is_decided_in_this_method": true, "net_moment_μB_per_formula_unit": 0.0, "dimensions_of_bonding": 3, "is_polar": false, "nearest_neighbours_Å": {"Co–Ni": 2.34, "La–Co": 3.11}, "neighbours": {"La": "6 Co at 3.11 Å and 6 Ni at 3.11 Å", "Co": "3 Ni at 2.34 Å and 6 La at 3.11 Å", "Ni": "3 Co at 2.34 Å and 6 La at 3.11 Å"}, "lowest_mixture_of_other_formulas": [{"formula": "LaNi", "space_group": "Cmcm", "share_of_atoms": 0.667, "formation_energy_eV_per_atom": -0.264, "structure_is_from": "the Materials Project"}, {"formula": "Co", "share_of_atoms": 0.333}], "energy_above_that_mixture_meV_per_atom": 128}, "structure": {"cell": {"a": 4.057, "c": 4.082}, "sites": [["La", "1a", 0, 0, 0], ["Co", "1d", "1/3", "2/3", 0.5], ["Ni", "1f", "2/3", "1/3", 0.5]], "relaxed_in": "r²SCAN", "before_relaxation": {"source": "a calculated one from the Alexandria database", "space_group": "P-6m2", "cell": {"a": 4.019, "c": 4.074}, "sites": [["La", "1a", 0, 0, 0], ["Co", "1d", "1/3", "2/3", 0.5], ["Ni", "1f", "2/3", "1/3", 0.5]]}}, "notes_on_the_results": {"notes": ["Another structure of this formula, one from Alexandria in space group Imma, lies 50 meV per atom below the crystal. That structure has a formation energy of −0.099 eV per atom and 19.5 Å³ per atom, and is listed with 6 atoms in its primitive cell. On its own mesh of k-points, that structure's gap is zero in r²SCAN.", "In its magnetic order, a distortion strains the crystal by up to 1.0% and shifts atoms by up to 0.03 Å, which is averaged out in the structure that is given.", "It has no gap, as the valence and conduction bands overlap, by at least 0.45 eV."]}, "run_times": {"relaxation_and_ground_state": ["The learned potential PET-OMat, first guess at the structure, which DFT may not use (3 atoms): 10 s on 4 vCPUs (AMD EPYC).", "r²SCAN single point, 16 runs: from 9 s (3 atoms, 6×6×6 k-mesh, spin-polarised) to 47 s (6 atoms, 450 k-points, spin-polarised, light settings) on 4 vCPUs (Intel Xeon), summing to 6.7 min.", "r²SCAN single point, 3 runs (spin-polarised): from 22 s (12 atoms, 432 k-points, light settings) to 57 s (6 atoms, 2,400 k-points) on 16 vCPUs, summing to 2.3 min.", "r²SCAN relaxation (3 atoms, 900 k-points, spin-polarised, 6 steps): 27 s on 4 vCPUs (Intel Xeon).", "r²SCAN relaxation, 3 runs (spin-polarised): from 21 s (6 atoms, 336 k-points, 5 steps) to 29 s (3 atoms, 4,624 k-points, 4 steps) on 16 vCPUs (Intel Xeon), summing to 72 s.", "r²SCAN single point, 4 runs (6 atoms, 500 k-points, spin-polarised, light settings): 17 to 32 s each on 4 vCPUs (Intel Xeon), summing to 1.8 min.", "r²SCAN single point with band energies, 4 runs (6 atoms, 2,400 k-points, spin-polarised): from 85 s (bands at 304 k-points) to 1.9 min (bands at 503 k-points) on 16 vCPUs (Intel Xeon), summing to 6.8 min.", "Together these used 3.3 vCPU-hours."]}}